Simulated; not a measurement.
{"material": "AlN with B on 25% of the cation sites, stress-free", "series": ["AlN with 12 X on cation sites, in a cell of 48 formula units, stress-free: the element X changes", "AlN with n B on cation sites, in a cell of 48 formula units, stress-free: the number n changes", "AlN with 12 B on cation sites, in a cell of 48 formula units, stress-free: the dopants' arrangement changes"], "method": "Plane-wave PAW DFT in our DFT code, with static nuclei, in a neutral periodic cell of 48 formula units, Al36B12N48. Structures were searched with the learned potential PET-MAD, which also proposed the steps, and relaxed on r²SCAN+rVV10's forces at the k-point (¼, ¼, ¼). Values in r²SCAN, PBEsol and LDA are each relaxed again in that functional, on its own lattice, and HSE06's are single points on the r²SCAN+rVV10 structures. Energies, gaps and charges are taken on four k-points that include Γ, after a search for lower electronic states, which also tries spin in the main method, and in the others if the gap is narrow. A gap is between the last filled and the first empty level there, a defect's included. The smooth cutoff is centred at 570 eV, or 510 eV in HSE06. The cell's size and c/a are free, and it keeps its hexagonal or cubic shape. The cations are in one fixed quasi-random arrangement. Coordinations are Hoppe's effective ones, with their weighted bond lengths. The layered structure is the wurtzite's own cell, relaxed with each column's mean buckling held at zero, so it needn't be a minimum. Rock salt and zinc blende have a quasi-random arrangement of their own. Two cells' levels are lined up by the mean electrostatic potential at their N atoms. There is no vibrational, surface or interface energy.", "known_errors": ["The checks against measurements give mean differences, for r²SCAN+rVV10 unless another method is named. Our marks were set beforehand. A value's is in brackets, and changes between compositions or stresses have to be within 50% of their size, with 80% going the right way.", "The lattice constant a, against AlScN and GaScN films: 0.8% off on 13 values (mark 1%); the changes are 31% off; 9 of 9 go the right way. This met our marks.", "The ratio c/a, against AlScN, AlBN, GaScN and ZnMgO films: 0.9% off on 20 values (mark 1.5%); the changes are 33% off; 12 of 12 go the right way. This met our marks.", "The HSE06 gap, against AlScN, AlBN, AlYN and ZnMgO films: 12% off on 13 values (mark 10%); the changes are 39% off; 7 of 8 go the right way. This missed our marks.", "The dopant's share past which rock salt is lower than wurtzite, against where it first appears in films: 33% off on 4 values (mark 25%). This missed our marks. It's 49% against 35 to 40% in AlScN, 37% against 58% in ZnMgO, and 19% against 30% in AlCrN.", "Other dopants weren't checked, nor the effects of vacancies or strain.", "VASP's r²SCAN+rVV10 differs by 1% on 7 energies (of 339 meV per formula unit on average).", "In undoped crystals, on 33 energies (of 350 meV per formula unit on average), the differences from the RPA are 3% for r²SCAN+rVV10, 5% for r²SCAN, 9% for PBEsol, 6% for LDA and 4% for HSE06.", "A doped cell's stress-free phases are searched twice, the second time harder. So a lower form may remain.", "Another quasi-random arrangement of the dopants changed 36 energies between phases by 5% on average, and 27 meV per formula unit at most."], "energy_over_the_wurtzite_phase_meV_per_formula_unit": {"layered hexagonal (held flat)": {"r²SCAN+rVV10": 291.1, "r²SCAN": 287.8, "PBEsol": 280.6, "LDA": 290.9, "HSE06": 293.8, "methods_agree_on_the_sign": "yes"}, "zinc blende": {"r²SCAN+rVV10": 43.8, "r²SCAN": 44.6, "PBEsol": 41.3, "LDA": 40.4, "HSE06": 48.5, "methods_agree_on_the_sign": "yes"}}, "lowest_of_these": {"r²SCAN+rVV10": "wurtzite", "r²SCAN": "wurtzite", "PBEsol": "wurtzite", "LDA": "wurtzite", "HSE06": "wurtzite"}, "changes": {"from": "AlN, stress-free", "the layered hexagonal (held flat) phase's energy over the wurtzite phase's, in meV per formula unit": {"r²SCAN+rVV10": 73.7, "r²SCAN": 60.4, "PBEsol": 95.9, "LDA": 109.7, "HSE06": 77.9, "methods_agree_on_the_sign": "yes"}, "the zinc blende phase's energy over the wurtzite phase's, in meV per formula unit": {"r²SCAN+rVV10": -4.1, "r²SCAN": -3.7, "PBEsol": -3.2, "LDA": -4.7, "HSE06": -3.8, "methods_agree_on_the_sign": "yes"}, "the wurtzite phase's gap, in eV": {"r²SCAN+rVV10": -0.45, "r²SCAN": -0.45, "PBEsol": -0.33, "LDA": -0.6, "HSE06": -0.44, "methods_agree_on_the_sign": "yes"}, "the wurtzite phase's last filled and first empty levels, in eV": {"HSE06": [0.97, 0.53]}}, "phases": {"wurtzite": {"search": "PET-MAD relaxed 67 starts, of which 67 kept this phase, and r²SCAN+rVV10 refined 3.", "r²SCAN+rVV10": {"a_A": 2.973, "c_A": 4.8, "c_over_a": 1.615, "mean_u": 0.3849, "least_and_most_buckling_of_a_column_A": [0.03, 0.76], "volume_per_cation_site_A3": 18.37, "by_element": {"Al": {"coordination": 4.0, "bond_A": 1.872, "bader_charge_e": 2.5}, "B": {"coordination": 3.8, "bond_A": 1.63, "bader_charge_e": 2.21}, "N": {"coordination": 3.5, "bond_A": 1.771, "bader_charge_e": -2.43}}}, "r²SCAN": {"a_A": 2.976, "c_A": 4.807}, "PBEsol": {"a_A": 2.979, "c_A": 4.804}, "LDA": {"a_A": 2.956, "c_A": 4.767}, "gap_eV": {"r²SCAN+rVV10": 4.44, "r²SCAN": 4.45, "PBEsol": 3.78, "LDA": 3.82, "HSE06": 5.19}}, "layered hexagonal (held flat)": {"r²SCAN+rVV10": {"a_A": 3.044, "c_A": 4.675, "c_over_a": 1.536, "mean_u": 0.5, "least_and_most_buckling_of_a_column_A": [0.0, 0.0], "volume_per_cation_site_A3": 18.76, "by_element": {"Al": {"coordination": 3.7, "bond_A": 1.873, "bader_charge_e": 2.51}, "B": {"coordination": 2.9, "bond_A": 1.508, "bader_charge_e": 2.26}, "N": {"coordination": 2.6, "bond_A": 1.685, "bader_charge_e": -2.45}}}, "r²SCAN": {"a_A": 3.042, "c_A": 4.727}, "PBEsol": {"a_A": 3.07, "c_A": 4.551}, "LDA": {"a_A": 3.05, "c_A": 4.49}, "gap_eV": {"r²SCAN+rVV10": 3.69, "r²SCAN": 3.72, "PBEsol": 3.07, "LDA": 3.26, "HSE06": 4.43}, "last_filled_and_first_empty_levels'_shifts_from_the_wurtzite_phase_eV": {"HSE06": [0.5, -0.26]}}, "rock salt": {"search": "PET-MAD relaxed 27 starts, of which 0 kept this phase, and r²SCAN+rVV10 refined 2.", "not_found": "In r²SCAN+rVV10 it distorted past our own limit of 0.40 Å rms. It ended 0.40 Å rms from that lattice's sites. That end lies at +551.3 meV per formula unit from the wurtzite phase."}, "zinc blende": {"search": "PET-MAD relaxed 51 starts, of which 51 kept this phase, and r²SCAN+rVV10 refined 2.", "r²SCAN+rVV10": {"a_A": 4.187, "volume_per_cation_site_A3": 18.35, "by_element": {"Al": {"coordination": 4.0, "bond_A": 1.869, "bader_charge_e": 2.49}, "B": {"coordination": 3.9, "bond_A": 1.646, "bader_charge_e": 2.18}, "N": {"coordination": 3.6, "bond_A": 1.783, "bader_charge_e": -2.41}}}, "r²SCAN": {"a_A": 4.195}, "PBEsol": {"a_A": 4.192}, "LDA": {"a_A": 4.16}, "gap_eV": {"r²SCAN+rVV10": 3.66, "r²SCAN": 3.42, "PBEsol": 2.99, "LDA": 3.05, "HSE06": 4.32}, "last_filled_and_first_empty_levels'_shifts_from_the_wurtzite_phase_eV": {"HSE06": [-0.6, -1.46]}}}, "r²SCAN+rVV10_structure_of_the_wurtzite_phase": {"cell_A": [[8.919, 0.0, 0.0], [0.0, 10.299, 0.0], [0.0, 0.0, 9.601]], "fractional_positions": {"Al": "0.0024 0.9929 0.0020; 0.1771 0.2436 0.9965; 0.9989 0.1715 0.2521; 0.1691 0.4215 0.2410; 0.0071 0.9975 0.5022; 0.1782 0.2467 0.5062; 0.0047 0.1627 0.7528; 0.1794 0.4183 0.7527; 0.0005 0.5047 0.0066; 0.9999 0.6682 0.2444; 0.1788 0.9129 0.2455; 0.0049 0.5040 0.4943; 0.1806 0.7452 0.5004; 0.0097 0.6682 0.7564; 0.1827 0.9138 0.7540; 0.3378 0.1624 0.2444; 0.4988 0.4233 0.2390; 0.4868 0.2525 0.5094; 0.3379 0.5040 0.9750; 0.4939 0.7541 0.0075; 0.4974 0.9116 0.2478; 0.4887 0.7452 0.4959; 0.4928 0.9214 0.7557; 0.8303 0.2516 0.0054; 0.6612 0.1753 0.2413; 0.6558 0.0051 0.5016; 0.8300 0.2528 0.4979; 0.6530 0.1706 0.7614; 0.8289 0.4160 0.7497; 0.6651 0.4940 0.0073; 0.8229 0.7525 0.0055; 0.8246 0.9155 0.2485; 0.6538 0.4983 0.4947; 0.8296 0.7505 0.4984; 0.6512 0.6572 0.7510; 0.8246 0.9159 0.7566", "B": "0.1850 0.7545 0.0028; 0.3476 0.0004 0.0027; 0.4999 0.2404 0.9974; 0.3353 0.0043 0.5023; 0.3381 0.1691 0.7537; 0.4925 0.4150 0.7629; 0.3409 0.6584 0.2403; 0.3320 0.4990 0.4495; 0.3373 0.6664 0.7607; 0.6539 0.0068 0.0094; 0.8325 0.4243 0.2583; 0.6659 0.6600 0.2587", "N": "0.0009 0.9953 0.1964; 0.1706 0.2503 0.1911; 0.0036 0.1701 0.4466; 0.1888 0.4239 0.4431; 0.0036 0.9895 0.6979; 0.1879 0.2419 0.7029; 0.9998 0.1630 0.9460; 0.1634 0.4146 0.9469; 0.9823 0.4934 0.2023; 0.1916 0.7398 0.1779; 0.0048 0.6753 0.4383; 0.1912 0.9218 0.4467; 0.0030 0.4978 0.6887; 0.1923 0.7370 0.6946; 0.0177 0.6861 0.9556; 0.1905 0.9099 0.9523; 0.3386 0.9998 0.1663; 0.4942 0.2559 0.1651; 0.3355 0.1466 0.4402; 0.4728 0.4219 0.4355; 0.3366 0.0216 0.6804; 0.4774 0.2614 0.7044; 0.3502 0.1532 0.9332; 0.5053 0.3900 0.9353; 0.3355 0.5191 0.1790; 0.5009 0.7299 0.2042; 0.3321 0.6437 0.4170; 0.4785 0.9227 0.4454; 0.3552 0.5111 0.7382; 0.4788 0.7451 0.6960; 0.3207 0.6830 0.9322; 0.5011 0.9323 0.9556; 0.6616 0.0040 0.1766; 0.8312 0.2738 0.2005; 0.6563 0.1746 0.4370; 0.8318 0.4215 0.4265; 0.6605 0.0034 0.6923; 0.8303 0.2460 0.6931; 0.6503 0.1586 0.9582; 0.8347 0.4198 0.9402; 0.6817 0.5076 0.2065; 0.8088 0.7404 0.2003; 0.6617 0.6671 0.4266; 0.8281 0.9217 0.4420; 0.6435 0.4833 0.6923; 0.8277 0.7430 0.6946; 0.6571 0.6619 0.9423; 0.8070 0.9277 0.9526"}}, "run_times": ["one phase's search with PET-MAD, and its r²SCAN+rVV10 relaxations in our DFT code, 3 runs (96 atoms): 203 to 358 s each on 4 vCPUs (AMD EPYC).", "one phase's search with PET-MAD, and its r²SCAN+rVV10 relaxations in our DFT code, 3 runs (96 atoms): 121 to 272 s each on 8 vCPUs (AMD EPYC).", "one route's r²SCAN+rVV10 relaxations and elastic bands in our DFT code, with starts and steps from PET-MAD (96 atoms): 1,141 s on 4 vCPUs (AMD EPYC).", "r²SCAN+rVV10 single points in our DFT code, with a search for lower electronic states and Bader charges (96 atoms): 194 s on 16 vCPUs (AMD EPYC).", "the phases, bands and saddle relaxed again in r²SCAN, in our DFT code, with steps from PET-MAD (96 atoms): 500 s on 8 vCPUs (AMD EPYC).", "r²SCAN single points in our DFT code, with a search for lower electronic states (96 atoms): 43 s on 16 vCPUs (AMD EPYC).", "the phases, bands and saddle relaxed again in PBEsol, in our DFT code, with steps from PET-MAD (96 atoms): 334 s on 8 vCPUs (AMD EPYC).", "PBEsol single points in our DFT code, with a search for lower electronic states (96 atoms): 27 s on 16 vCPUs (AMD EPYC).", "the phases, bands and saddle relaxed again in LDA, in our DFT code, with steps from PET-MAD (96 atoms): 510 s on 8 vCPUs (AMD EPYC).", "LDA single points in our DFT code, with a search for lower electronic states (96 atoms): 30 s on 16 vCPUs (AMD EPYC).", "HSE06 single points in our DFT code, with a search for lower electronic states (96 atoms): 24 s on one H200."]}